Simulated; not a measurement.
{"formula": "Y4CoSn8", "space_group": "Pmm2", "property": "Bader charges", "method": {"name": "r²SCAN, with Bader's analysis of the density", "program": "our DFT code", "known_error": "In our tests on over 100 crystals, our DFT code's and VASP's mean charges of an element differed by 0.01 e in the median, and by about 0.3 e at most, in perchlorates, where our DFT code's match a calculation with all the electrons."}, "notes": ["Sites are numbered by element in the order of the structure's list, and are given only where an element's atoms differ by 0.05 e or more.", "A Bader charge is not an oxidation state: in a salt it's usually smaller, and in an alloy it also counts how the atoms share the space.", "Our own script averages the atoms' charges, and gives any maximum of the density on a bond between two like atoms of a non-metal or metalloid to those atoms.", "Electrons between the atoms, as in an electride, count as an atom's unless the density has a maximum there.", "The values leave out spin–orbit coupling.", "The remaining notes are on the crystal's structure and ground state.", "r²SCAN puts the magnetic metals Cr, Fe and Co too low in energy beside many of their compounds, so one that has been made can seem unstable, most of all where that element is among its competing phases.", "r²SCAN can give a metal moments that are too large, or that the real one lacks, and can choose the wrong order."], "structure": {"cell": {"a": 4.373, "b": 4.412, "c": 16.824}, "sites": [["Y", "1a", 0, 0, 0], ["Y", "1b", 0, 0.5, 0.4954], ["Y", "1c", 0.5, 0, 0.2004], ["Y", "1d", 0.5, 0.5, 0.7053], ["Co", "1a", 0, 0, 0.7913], ["Sn", "1a", 0, 0, 0.3486], ["Sn", "1a", 0, 0, 0.646], ["Sn", "1b", 0, 0.5, 0.1619], ["Sn", "1b", 0, 0.5, 0.8607], ["Sn", "1c", 0.5, 0, 0.5302], ["Sn", "1c", 0.5, 0, 0.8608], ["Sn", "1d", 0.5, 0.5, 0.0416], ["Sn", "1d", 0.5, 0.5, 0.346]], "relaxed_in": "r²SCAN", "starting_structure": "a calculated one from the Alexandria database"}, "values": {"mean_charges_e": {"Y": 1.58, "Co": -0.65, "Sn": -0.71}, "charges_of_unlike_sites_e": {"Y1": 1.55, "Y2": 1.54, "Y3": 1.55, "Y4": 1.67, "Sn1": -0.56, "Sn2": -1.0, "Sn3": -0.95, "Sn4": -0.38, "Sn5": -0.86, "Sn6": -0.36, "Sn7": -0.96, "Sn8": -0.57}, "mean_basin_volumes_Å3": {"Y": 17.3, "Co": 16.3, "Sn": 29.9}}, "ground_state": {"method": "r²SCAN", "program": "our DFT code", "energy_above_hull_meV_per_atom": 27, "magnetic_order": "antiferromagnetic"}, "run_times": {"this_property": ["Our DFT code, r²SCAN single point with Bader charges (26 atoms, 128 k-points, spin-polarised): 2.9 min on 16 vCPUs (AMD EPYC)."]}}